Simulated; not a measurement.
{"formula": "BaHf2O5", "space_group": "C2/m", "property": "point defect", "of": {"defect": "Al on Hf's site", "site": ["Hf", "4i", 0.2919, 0, 0.1292]}, "method": {"name": "HSE06 supercell at one k-point, with the atoms held where r²SCAN left them after a search in PBEsol, and corrected for its size", "program": "VASP 6.6.1, with our DFT code for the band gap and the permittivities, and pydefect 0.10.1 for the correction", "known_error": "Only two deep acceptors' levels were checked, which were 0.06 and 0.13 eV deeper than measured; it binds localised holes less deeply than our study in r²SCAN, by up to 2 eV in the widest gaps."}, "notes": ["VASP then ran HSE06 on three of the defect's structures and on the perfect cell, with the atoms held. Those are the states that were stable in r²SCAN or might become so, and the hybrid hasn't tested any other charge. The valence-band top is the perfect cell's highest level, moved by r²SCAN's step from its k-point to the true top, and the gap of 5.1 eV is HSE06's by our DFT code. These values leave out spin–orbit coupling, which hardly changes the ground state's gap.", "This Al has no valence electron left to give once the defect's charge is −1, so at +1 the further holes are on the host's atoms. Only the nearest neighbours are listed, so longer bonds may be left out.", "The remaining notes are on the crystal's structure and ground state.", "The gap in r²SCAN is typically 20 to 30% too narrow, by our tests."], "caution": "Some of these results are doubtful; see the notes after them.", "structure": {"cell": {"a": 18.239, "b": 4.098, "c": 9.808, "beta": 102.3}, "sites": [["Ba", "2a", 0, 0, 0], ["Ba", "4i", 0.1484, 0, 0.4995], ["Hf", "4i", 0.2919, 0, 0.1292], ["Hf", "4i", 0.3421, 0, 0.8177], ["Hf", "4i", 0.462, 0, 0.2918], ["O", "2d", 0, 0.5, 0.5], ["O", "4i", 0.0379, 0, 0.7226], ["O", "4i", 0.1765, 0, 0.1612], ["O", "4i", 0.2371, 0, 0.8993], ["O", "4i", 0.297, 0, 0.6213], ["O", "4i", 0.3501, 0, 0.3193], ["O", "4i", 0.3872, 0, 0.0605], ["O", "4i", 0.4489, 0, 0.8077]], "relaxed_in": "r²SCAN", "starting_structure": "a guess, made by putting other elements into another crystal's structure, and relaxing or resizing it with learned potentials"}, "values": {"host_band_gap_eV": 5.11, "stable_charges": null, "transition_levels": [{"charges": "+1/-1", "above_valence_band_eV": null, "below_conduction_band_eV": null}]}, "ground_state": {"method": "r²SCAN", "program": "our DFT code", "energy_above_hull_meV_per_atom": 93, "magnetic_order": "none"}, "notes_on_the_results": {"notes": ["Charges from +1 to −1 were calculated, in a supercell of 72 atoms whose images lie 9.8 Å apart. There, at one mean-value k-point, away from Γ, VASP relaxed eleven defect structures with PBEsol, and then, with r²SCAN, the best at each charge that the defect held. A relaxation stops, often at its first step in the second functional, once it is predicted to gain under 4 meV more in the first or 8 meV in the second, and that gain is counted. One that runs out of steps may have up to 50 meV left. The size correction (after Kumagai and Oba) uses a static permittivity of 19 to 35 by axis. Of three sites it is on the one that is lowest at a charge of −1, by 0.49 and 0.80 eV in PBEsol. Its other charges were started only there, and on another site its levels may differ.", "As the Fermi level rises through the gap, the defect's charge seems to go from +1 to −1. (+1/−1) isn't settled: at a charge of 0, the study in r²SCAN, with self-interaction taken out, traps its hole, and the hybrid binds it less than that study does, and by under 0.6 eV if at all, on a structure from that study. Whatever that state's energy, the charges +1 and −1 cross 0.63 eV above the valence-band top and 4.48 eV below the conduction-band bottom, so the acceptor level is at least that deep. The charge of +1 may not be stable at all, since the state at a charge of 0 may lie lower.", "Counting from the valence-band top, the study from r²SCAN's energies, in the same gap, has (+1/0) unsettled at 0.04 eV; (0/−1) at 0.95 eV. That study's energy at a charge of 0 isn't plain r²SCAN's, whose self-interaction tends to spread a carrier. The trapped hole's energy is taken from its orbital, as calculated in the same structure without that carrier.", "At a charge of −1, it has 6 O at 1.81 to 2.12 Å, where Hf had 6 O at 1.94 to 2.26 Å. At a charge of +1, it has 6 O at 1.82 to 2.02 Å, where Hf had 6 O at 1.94 to 2.26 Å, and lies 0.4 Å off the site, and one O atom has moved 0.7 Å towards the defect's site, and two O have formed a bond of 1.56 Å.", "With self-interaction taken out, the study in r²SCAN traps a hole 0.95 eV from the valence-band top, at a charge of 0. Methods can differ by half an eV or more on such a carrier, even on one structure.", "These further numbers aren't settled. A state at a charge of 0 isn't counted, since a carrier is bound less than in r²SCAN with its self-interaction taken out. If it is counted, then by HSE06's own states, at +1, 0 and −1, the metastable (0/−1) lies 0.49 eV above the valence-band top.", "HSE06 often makes so wide a gap too narrow, by a few tenths of an eV or, in the widest, by over 2 eV, so levels may lie further from one edge or both than is given, and one just inside the true gap may be missed."]}, "run_times": {"this_property": ["Our DFT code, r²SCAN single point (24 atoms, 24 k-points): 13 s on 4 vCPUs (AMD EPYC).", "Our DFT code, HSE06 single point with band energies (24 atoms, 25 k-points, bands at 2 k-points): 3.7 min on 16 vCPUs (Intel Xeon).", "Our DFT code, r²SCAN single point with band energies (24 atoms, 60 k-points, bands at 4 k-points): 11 s on 16 vCPUs (AMD EPYC).", "Our DFT code, r²SCAN DFPT Γ-point phonons, permittivity and Born charges with their ground state (24 atoms, 24 k-points, further k-points of its own for the field's response): 95 s on 16 vCPUs (AMD EPYC).", "pydefect, finite-size charge corrections, 21 runs: 2 to 4 s each on 4 vCPUs (AMD EPYC), summing to 58 s.", "Its runs, timed or not, include those on the perfect crystal, and the semilocal search for the defect's structures."]}}